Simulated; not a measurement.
{"formula": "Cu2S", "space_group": "Pnma", "property": "spin–orbit splittings at the band edges", "method": {"name": "r²SCAN with spin–orbit coupling", "program": "dft", "known_error": "In our tests on 11 semiconductors with no atom heavier than tellurium, r²SCAN's split-off energies were typically 5% under the measured ones (in Carrier and Wei, arXiv:cond-mat/0403409), while its gaps are usually too narrow, and its spin splittings have had only one test against measurement (Sakano et al., arXiv:1205.3005)."}, "notes": ["The bands, and so the gap, were made self-consistent with spin–orbit coupling, with no atom moved.", "The crystal has an inversion, which with time reversal keeps every level twofold, so no band's spins are split.", "Coordinates of k are in the reciprocal axes of the conventional cell.", "The remaining notes are on the crystal's structure and ground state.", "r²SCAN puts Cu's and Ag's filled d levels too high, so such a compound's gap is typically 0.6 to 1.1 eV too narrow, and can close."], "caution": "The crystal's structure or ground state is in some doubt; see the notes after the results.", "structure": {"cell": {"a": 7.032, "b": 3.992, "c": 6.472}, "sites": [["Cu", "4c", 0.0327, 0.25, 0.137], ["Cu", "4c", 0.2146, 0.25, 0.7759], ["S", "4c", 0.2221, 0.25, 0.42]], "relaxed_in": "r²SCAN", "starting_structure": "a calculated one from the Open Quantum Materials Database"}, "values": {"r²SCAN_gap_without_the_coupling_eV": 0.12, "r²SCAN_gap_with_the_coupling_eV": 0.11, "valence_top_at": "Γ", "conduction_bottom_at": "near k = (0, 0.38, 0)", "valence_spin_splitting_meV": 0, "valence_spin_splitting_coefficient_α_eV_Å": 0, "conduction_spin_splitting_meV": 0, "conduction_spin_splitting_coefficient_α_eV_Å": 0}, "measured": ["Measured on Cu2S (phase not stated): band gap 1.21 eV.", "Measured on Cu2S (chalcocite, P21/c): band gap 1.2 eV (direct).", "Measured on Cu2S (phase not stated): band gap 1.2 eV."], "ground_state": {"method": "r²SCAN", "program": "dft", "energy_above_hull_meV_per_atom": 31, "magnetic_order": "none"}, "notes_on_the_results": {"notes": ["Without the coupling, neither edge is a threefold level that lies clear of the other bands, so no split-off energy is given.", "The remaining notes are on the crystal's structure and ground state.", "Another structure of this formula, one from the Materials Project in space group P2_1/c, lies 12 meV per atom below the crystal.", "Another structure of this formula, one from the Materials Project in space group P4_32_12, lies 6 meV per atom below the crystal."]}, "run_times": {"this_property": ["r²SCAN+SOC single point with band energies (12 atoms, 90 k-points, with a search for the band edges over many further k-points): 14 s on 16 vCPUs (AMD EPYC)."]}}